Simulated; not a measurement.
{"material": "Cu(001) on Hf-ended SrHfO₃(101) (orthorhombic perovskite structure)", "family": "metal films on oxides and halides", "design": {"metal": "Cu(001)", "substrate": "SrHfO3(101):Hf"}, "interface": "Cu(001) on Hf-ended SrHfO₃(101) (orthorhombic perovskite structure)", "metal_structure": "fcc", "model": "A clean film on a clean face, at 0 K. It is strained to a common cell with at least six of its atoms to a layer, and never to a smaller one or a multiple of that, even where the two lattices match, so it usually meets the face at many different sites. The work of adhesion is the work to part them, or twice the metal's surface energy if that is less. The contact angle follows from it by the Young–Dupré equation.", "method": "r²SCAN+rVV10 with PAW at 450 eV, in the DFT code. The learned potential PET-MAD searched for the face's reconstruction and the film's placing, and DFT relaxed the lowest that it found, with the ceramic's lower half held and the film's outer layers rigid. There is no dipole correction. Each material's crystal and surface energy, and an insulator's band edges, were calculated once beforehand, and aren't among this design's timed runs.", "check_against_measurements": {"summary": "The work of adhesion was compared with published wetting, mostly read at second hand (Harding 1970, Ogino 1973, Li 1992, Gladkikh 2015, and others). Nearly all is of liquid drops, whose works were divided by 0.78, the median ratio of the liquids' measured tensions to the calculated surface energies. On 46 pairs, changes were 0.73 J/m² off, against 0.84 for predicting none, but changes of substrate alone were no better than predicting none, and Fe, Co and Ni on silica came out about 1 J/m² too low. So the least change is supported only for a change of metal. A single contact angle, fitted to all pairs, does better, at 0.60. Pairs that reacted in the laboratory were left out, though some are allowed here, such as Ti on MgO. The angle was not scored, and the height and the barrier are unchecked. Three pairs that were found later, on Y₂O₃ and BaTiO₃, were missed by 0.4 to 0.6 J/m², and leave those figures nearly as they are. Only 16 of the listed crystals were compared, so the rest are unchecked, as are films of Sb, Bi and compounds.", "properties": {"work of adhesion": {"bar": "missed, with an error in a change of 0.73 J/m² where at most 0.45 was allowed, and 73% of signs right where 80% were needed", "least_change_taken_as_resolved": "0.8 J/m²"}}, "failed": {"a work of adhesion's change between two substrates": "an error in a change of 0.68 J/m², against a bar of 0.45 and 0.60 for predicting no change"}}, "warnings": ["This face's ending names its highest atoms, or an ionic crystal's highest cation, which needn't make up its whole outer plane."], "work_of_adhesion_J_per_m2": 1.37, "work_to_part_J_per_m2": 1.37, "work_to_part_before_sides_relax_J_per_m2": 1.76, "work_to_part_by_PET_MAD_J_per_m2": 0.95, "given_back_as_sides_relax_J_per_m2": {"film": 0.18, "ceramic": 0.21}, "contact_angle_degrees": 109, "metal_surface_energy_J_per_m2": 2.02, "ceramic_surface_energy_mean_of_both_faces_J_per_m2": 1.5, "first_layer_above_highest_ceramic_atom_angstrom": 2.13, "first_layer_to_nearest_ceramic_atom": {"Cu–O": {"least_angstrom": 2.01, "mean_angstrom": 2.58, "film_atoms": 10, "film_atoms_near_the_least": 4, "near_means_within_angstrom": 0.35}, "Cu–Hf": {"least_angstrom": 2.69, "mean_angstrom": 2.93, "film_atoms": 10, "film_atoms_near_the_least": 9, "near_means_within_angstrom": 0.35}, "Cu–Sr": {"least_angstrom": 4.22, "mean_angstrom": 4.65, "film_atoms": 10, "film_atoms_near_the_least": 6, "near_means_within_angstrom": 0.35}}, "in_the_top_angstrom_of_a_cell_of_the_bare_face": "8 O and 4 Hf", "area_angstrom2": 66.4, "film_principal_strains": [0.0244, 0.0222], "angle_as_laid_between_film_shortest_in_plane_bond_and_face_shortest_repeat_degrees": 18.4, "k_mesh": [3, 3, 1], "electron_barrier_with_HSE06_edges_eV": 2.45, "ceramic_HSE06_gap_on_its_mesh_eV": 5.88, "barrier_range_over_the_middle_atoms_eV": 0.14, "barrier_definition": "The bulk's HSE06 conduction edge, lined up on the electrostatic potential at the slab's middle atoms, less the slab's r²SCAN+rVV10 Fermi level. The range is the span of those atoms' line-ups. That span is between single sites of a thin, relaxed slab, and isn't the mean's error. In 173 test designs the innermost atoms alone moved the mean by at most about 0.25 eV.", "bulk_HSE06_and_r2SCAN_edges_seconds_on_16_CPUs": 79, "crystals": ["SrHfO₃ is indexed in Pnma, with a = 5.781 Å, b = 8.139 Å, c = 5.754 Å, as DFT relaxed it. It started from the Materials Project's entry mp-3378, which PET-MAD relaxed first."], "structure_relaxed_by_PET_MAD": {"cell_angstrom": [[0.0, -8.139, 0.0], [8.156, 0.0, 0.0], [0.0, 0.0, 28.837]], "elements": ["O", "O", "O", "O", "Hf", "Hf", "Hf", "Hf", "O", "O", "O", "O", "Sr", "Sr", "O", "O", "O", "O", "Sr", "Sr", "O", "O", "O", "O", "Hf", "Hf", "Hf", "Hf", "O", "O", "O", "O", "Sr", "Sr", "O", "O", "O", "O", "Sr", "Sr", "O", "O", "O", "O", "Hf", "Hf", "Hf", "Hf", "O", "O", "O", "O", "Sr", "Sr", "O", "O", "O", "O", "Sr", "Sr", "Cu", "Cu", "Cu", "Cu", "Cu", "Cu", "Cu", "Cu", "Cu", "Cu", "Cu", "Cu", "Cu", "Cu", "Cu", "Cu", "Cu", "Cu", "Cu", "Cu", "Cu", "Cu", "Cu", "Cu", "Cu", "Cu", "Cu", "Cu", "Cu", "Cu", "Cu", "Cu", "Cu", "Cu", "Cu", "Cu", "Cu", "Cu", "Cu", "Cu"], "positions_angstrom": [[2.411, -2.038, 15.932], [4.112, -4.422, 15.912], [4.146, -7.772, 15.895], [6.553, -6.108, 15.915], [2.07, 0.005, 15.685], [6.172, -8.15, 15.655], [6.158, -4.051, 15.692], [2.065, -4.063, 15.656], [5.912, -2.029, 15.386], [0.056, -0.236, 15.384], [0.046, -3.821, 15.396], [1.872, -6.1, 15.331], [4.038, -6.103, 13.838], [-0.069, -6.102, 13.782], [2.34, -3.786, 13.686], [2.348, -0.274, 13.7], [5.92, -7.829, 13.689], [5.907, -4.37, 13.708], [0.124, -2.032, 13.625], [4.175, -2.033, 13.599], [6.367, -2.033, 12.005], [0.044, -4.354, 11.895], [0.047, -7.852, 11.892], [2.418, -6.102, 11.87], [6.166, -0.007, 11.612], [2.081, 0.006, 11.621], [2.08, -4.074, 11.615], [6.164, -4.061, 11.619], [1.754, -2.032, 11.427], [4.124, -0.288, 11.401], [4.124, -3.779, 11.398], [5.952, -6.102, 11.298], [8.139, -6.105, 9.743], [4.013, -6.105, 9.701], [6.409, -3.755, 9.592], [6.409, -0.316, 9.592], [1.866, -7.838, 9.585], [1.866, -4.372, 9.586], [4.247, -2.035, 9.549], [0.141, -2.035, 9.475], [2.399, -2.035, 7.832], [4.136, -4.447, 7.738], [4.136, -7.763, 7.739], [6.572, -6.105, 7.79], [2.1, -8.119, 7.498], [2.1, -4.092, 7.498], [6.171, -0.013, 7.513], [6.171, -4.058, 7.513], [5.749, -2.035, 7.35], [0.062, -0.373, 7.348], [0.062, -3.698, 7.348], [1.788, -6.105, 7.154], [4.154, -6.105, 5.717], [7.92, -6.105, 5.688], [2.281, -3.724, 5.5], [2.281, -0.348, 5.5], [6.045, -7.808, 5.519], [6.045, -4.402, 5.519], [0.37, -2.035, 5.574], [4.061, -2.036, 5.59], [10.903, -10.329, 17.927], [10.115, -7.972, 18.38], [9.446, -5.602, 18.085], [8.478, -11.346, 18.045], [13.538, -9.713, 18.075], [12.486, -7.347, 17.885], [11.938, -4.692, 17.916], [7.774, -8.788, 18.08], [15.048, -6.285, 17.904], [14.283, -12.045, 18.379], [10.222, -12.068, 19.705], [9.364, -9.711, 19.821], [8.443, -7.15, 19.82], [7.79, -4.791, 19.82], [12.542, -11.242, 19.799], [11.855, -8.85, 19.797], [11.083, -6.31, 19.787], [15.115, -10.377, 19.844], [14.223, -7.964, 19.699], [13.423, -5.634, 19.775], [10.998, -10.445, 21.556], [10.182, -8.003, 21.556], [9.366, -5.561, 21.556], [8.551, -11.259, 21.556], [13.445, -9.631, 21.556], [12.629, -7.189, 21.556], [11.813, -4.747, 21.556], [7.735, -8.817, 21.556], [15.076, -6.375, 21.556], [14.26, -12.073, 21.556], [10.182, -12.073, 23.337], [9.366, -9.631, 23.337], [8.551, -7.189, 23.337], [7.735, -4.747, 23.337], [12.629, -11.259, 23.337], [11.813, -8.817, 23.337], [10.998, -6.375, 23.337], [15.076, -10.445, 23.337], [14.26, -8.003, 23.337], [13.444, -5.561, 23.337]]}, "structure_relaxed_by_DFT": {"cell_angstrom": [[0.0, -8.139, 0.0], [8.156, 0.0, 0.0], [0.0, 0.0, 28.837]], "elements": ["O", "O", "O", "O", "Hf", "Hf", "Hf", "Hf", "O", "O", "O", "O", "Sr", "Sr", "O", "O", "O", "O", "Sr", "Sr", "O", "O", "O", "O", "Hf", "Hf", "Hf", "Hf", "O", "O", "O", "O", "Sr", "Sr", "O", "O", "O", "O", "Sr", "Sr", "O", "O", "O", "O", "Hf", "Hf", "Hf", "Hf", "O", "O", "O", "O", "Sr", "Sr", "O", "O", "O", "O", "Sr", "Sr", "Cu", "Cu", "Cu", "Cu", "Cu", "Cu", "Cu", "Cu", "Cu", "Cu", "Cu", "Cu", "Cu", "Cu", "Cu", "Cu", "Cu", "Cu", "Cu", "Cu", "Cu", "Cu", "Cu", "Cu", "Cu", "Cu", "Cu", "Cu", "Cu", "Cu", "Cu", "Cu", "Cu", "Cu", "Cu", "Cu", "Cu", "Cu", "Cu", "Cu"], "positions_angstrom": [[2.421, -2.04, 15.911], [4.115, -4.427, 15.895], [4.151, -7.768, 15.884], [6.554, -6.112, 15.898], [2.076, 0.008, 15.666], [6.178, -8.154, 15.64], [6.164, -4.052, 15.672], [2.067, -4.064, 15.634], [5.925, -2.034, 15.36], [0.064, -0.227, 15.357], [0.049, -3.839, 15.357], [1.886, -6.104, 15.307], [4.042, -6.106, 13.833], [-0.073, -6.102, 13.781], [2.349, -3.781, 13.666], [2.359, -0.287, 13.684], [5.914, -7.828, 13.675], [5.899, -4.381, 13.693], [0.139, -2.032, 13.617], [4.186, -2.037, 13.586], [6.381, -2.036, 11.994], [0.049, -4.36, 11.882], [0.052, -7.851, 11.882], [2.426, -6.105, 11.858], [6.171, -0.007, 11.612], [2.087, 0.005, 11.618], [2.085, -4.074, 11.611], [6.168, -4.064, 11.618], [1.762, -2.034, 11.409], [4.13, -0.292, 11.388], [4.129, -3.78, 11.386], [5.953, -6.105, 11.292], [8.139, -6.105, 9.743], [4.013, -6.105, 9.701], [6.409, -3.755, 9.592], [6.409, -0.316, 9.592], [1.866, -7.838, 9.585], [1.866, -4.372, 9.586], [4.247, -2.035, 9.549], [0.141, -2.035, 9.475], [2.399, -2.035, 7.832], [4.136, -4.447, 7.738], [4.136, -7.763, 7.739], [6.572, -6.105, 7.79], [2.1, -8.119, 7.498], [2.1, -4.092, 7.498], [6.171, -0.013, 7.513], [6.171, -4.058, 7.513], [5.749, -2.035, 7.35], [0.062, -0.373, 7.348], [0.062, -3.698, 7.348], [1.788, -6.105, 7.154], [4.154, -6.105, 5.717], [7.92, -6.105, 5.688], [2.281, -3.724, 5.5], [2.281, -0.348, 5.5], [6.045, -7.808, 5.519], [6.045, -4.402, 5.519], [0.37, -2.035, 5.574], [4.061, -2.036, 5.59], [10.903, -10.327, 17.897], [10.114, -7.972, 18.355], [9.434, -5.603, 18.061], [8.479, -11.34, 18.033], [13.536, -9.711, 18.058], [12.484, -7.344, 17.862], [11.942, -4.7, 17.888], [7.78, -8.797, 18.059], [15.053, -6.276, 17.876], [14.284, -12.04, 18.352], [10.219, -12.066, 19.654], [9.363, -9.703, 19.786], [8.446, -7.153, 19.779], [7.781, -4.789, 19.785], [12.542, -11.242, 19.756], [11.85, -8.85, 19.759], [11.079, -6.313, 19.746], [15.114, -10.38, 19.807], [14.221, -7.96, 19.648], [13.422, -5.628, 19.73], [10.996, -10.443, 21.497], [10.181, -8.001, 21.497], [9.365, -5.56, 21.497], [8.55, -11.257, 21.497], [13.443, -9.629, 21.497], [12.628, -7.187, 21.497], [11.812, -4.746, 21.497], [7.734, -8.815, 21.497], [15.074, -6.374, 21.497], [14.259, -12.071, 21.497], [10.181, -12.071, 23.277], [9.365, -9.629, 23.277], [8.549, -7.188, 23.277], [7.734, -4.746, 23.277], [12.628, -11.257, 23.277], [11.812, -8.815, 23.277], [10.996, -6.374, 23.277], [15.074, -10.443, 23.277], [14.259, -8.001, 23.277], [13.443, -5.56, 23.277]]}, "run_times": ["search of a film's placings with PET-MAD (100 atoms): 99 s on 16 vCPUs (AMD EPYC).", "r²SCAN+rVV10 relaxation of a slab, 5 runs (40 to 100 atoms): 22 to 212 s each on 16 vCPUs (AMD EPYC, Intel Xeon).", "r²SCAN+rVV10 levels of a slab (100 atoms): 97 s on 16 vCPUs (AMD EPYC)."]}